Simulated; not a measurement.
{"formula": "InSbSe4", "space_group": "P2/m", "property": "Seebeck coefficient against doping and temperature", "of": {"carriers": "holes"}, "method": {"name": "Boltzmann equation at a constant relaxation time, on HSE06's bands with spin–orbit coupling, as our own script fitted them to its levels and r²SCAN's", "program": "The DFT code and BoltzTraP2 26.3.1", "known_error": "In our tests on five undoped semimetals at 300 K, it had the wrong sign in two, and missed the measured coefficients by 8 to 79 μV/K, while it gave another, Fe₂VAl, a false gap of about 1 eV. In later tests with the DFT code on ScAs and WSi₂, whose bands overlap by over 1 eV, it had the right signs, and missed their small coefficients by up to 7 μV/K. Our only test on a doped crystal whose bands overlap by over 0.1 eV in r²SCAN was Cu₃SbSe₄, which is really a semiconductor, and there it missed measured coefficients by up to 370 μV/K."}, "notes": ["BoltzTraP2 interpolated the bands from 527 k-points that symmetry leaves distinct, and misses further points near the edges by about 2 meV.", "The undoped values hang on the gap, and the coefficient above all on the assumption that electrons and holes have the same relaxation time.", "Each mass is that of one parabolic band with as many holes and the same conductivity or Seebeck coefficient. Those are of the holes alone, and count the undoped crystal's own among them.", "The values without an axis are for grains of all orientations side by side. In so low a symmetry the axes are the conductivity's principal ones, which are found anew at each doping and temperature.", "While one sign of carrier conducts, the coefficient depends on how the relaxation time changes with energy, and not on its length. The second set of values has scattering in proportion to the density of states, which in doped crystals missed measurements by more, nearly always falling short, and sometimes had the wrong sign.", "Doping only moves the Fermi level in the static crystal's bands, which is crude at 10²¹ per cm³. Phonon drag and polarons are left out, and whether the crystal can be so doped or so heated isn't calculated."], "caution": "Some of these results are doubtful; see the notes after them.", "values": {"net_doping_per_cm3": [1e+18, 1e+19, 1e+20, 1e+21], "seebeck_coefficient_microvolt_per_K": {"300 K": [24, 255, 135, 57], "600 K": [-20, 31, 200, 104], "900 K": [-34, -19, 112, 143]}, "seebeck_coefficient_with_scattering_by_density_of_states_microvolt_per_K": {"300 K": [-117, 151, 86, -5], "600 K": [-130, -109, 65, 6], "900 K": [-133, -132, -87, 20]}, "seebeck_coefficient_by_axis_microvolt_per_K": {"best conducting": {"300 K": [241, 288, 128, 40], "600 K": [131, 169, 200, 79], "900 K": [-154, 89, 175, 117]}, "second": {"300 K": [-210, 211, 159, 73], "600 K": [-188, -151, 233, 123], "900 K": [74, -148, 76, 161]}, "third": {"300 K": [-181, 36, 166, 89], "600 K": [-50, -20, 137, 158], "900 K": [-13, 1, 12, 196]}}, "conductivity_over_relaxation_time_1e18_per_ohm_m_s": {"300 K": [0.27, 0.52, 4.5, 30], "600 K": [2.0, 1.9, 4.0, 26], "900 K": [4.9, 4.8, 5.2, 22]}, "conductivity_over_relaxation_time_by_axis_1e18_per_ohm_m_s": {"best conducting": {"300 K": [0.4, 1.2, 10, 50], "600 K": [2.5, 2.8, 8.0, 43], "900 K": [5.6, 5.7, 7.9, 35]}, "second": {"300 K": [0.22, 0.27, 2.2, 30], "600 K": [2.0, 1.7, 2.7, 24], "900 K": [5.6, 5.3, 4.2, 21]}, "third": {"300 K": [0.17, 0.12, 0.84, 11], "600 K": [1.4, 1.3, 1.3, 11], "900 K": [3.6, 3.5, 3.5, 11]}}, "undoped_seebeck_coefficient_microvolt_per_K": {"300 K": -43, "600 K": -26, "900 K": -35}, "undoped_seebeck_coefficient_with_scattering_by_density_of_states_microvolt_per_K": {"300 K": -155, "600 K": -132, "900 K": -134}, "undoped_seebeck_coefficient_by_axis_microvolt_per_K": {"best conducting": {"300 K": 195, "600 K": 126, "900 K": -155}, "second": {"300 K": -263, "600 K": -190, "900 K": 72}, "third": {"300 K": -192, "600 K": -54, "900 K": -15}}, "undoped_conductivity_over_relaxation_time_1e18_per_ohm_m_s": {"300 K": 0.27, "600 K": 2.0, "900 K": 4.9}, "undoped_conductivity_over_relaxation_time_by_axis_1e18_per_ohm_m_s": {"best conducting": {"300 K": 0.35, "600 K": 2.5, "900 K": 5.6}, "second": {"300 K": 0.25, "600 K": 2.0, "900 K": 5.6}, "third": {"300 K": 0.19, "600 K": 1.4, "900 K": 3.6}}, "undoped_carriers_of_each_sign_per_cm3": {"300 K": 2.3e+18, "600 K": 1.9e+19, "900 K": 5.6e+19}, "fermi_level_below_the_valence_band_top_eV": {"300 K": [-0.06, -0.03, 0.05, 0.21], "600 K": [-0.09, -0.07, 0.01, 0.19], "900 K": [-0.12, -0.11, -0.05, 0.15]}, "conductivity_mass_in_electron_masses": {"300 K": [0.61, 0.61, 0.63, 0.93], "600 K": [0.73, 0.74, 0.77, 1.1], "900 K": [0.97, 0.97, 1.0, 1.3]}, "seebeck_mass_in_electron_masses": {"300 K": [1.1, 1.1, 1.1, 1.9], "600 K": [1.4, 1.4, 1.4, 1.9], "900 K": [1.7, 1.7, 1.7, 2.0]}, "highest_power_factor_over_relaxation_time_1e10_W_per_m_K2_s": {"300 K": 11, "600 K": 29, "900 K": 46}, "doping_at_that_power_factor_per_cm3": {"300 K": 6e+20, "600 K": 7e+20, "900 K": 1e+21}, "seebeck_coefficient_at_that_power_factor_microvolt_per_K": {"300 K": 74, "600 K": 124, "900 K": 143}, "with_a_coefficient_of_at_least_100_microvolt_per_K": {"highest_power_factor_over_relaxation_time_1e10_W_per_m_K2_s": {"300 K": 8.6}, "doping_at_that_power_factor_per_cm3": {"300 K": 2e+20}, "seebeck_coefficient_at_that_power_factor_microvolt_per_K": {"300 K": 101}}, "gap_of_these_bands_eV": 0.11}, "structure": {"cell": {"a": 6.118, "b": 3.83, "c": 6.658, "beta": 90.67}, "sites": [["In", "1a", 0, 0, 0], ["Sb", "1f", 0, 0.5, 0.5], ["Se", "2m", 0.2609, 0, 0.6635], ["Se", "2n", 0.2572, 0.5, 0.1775]], "relaxed_in": "r²SCAN+rVV10", "starting_structure": "a calculated one from the Alexandria database"}, "ground_state": {"method": "r²SCAN+rVV10", "program": "dft", "energy_above_hull_meV_per_atom": 67, "magnetic_order": "none"}, "notes_on_the_results": {"notes": ["The bands are r²SCAN's, corrected by a fit to HSE06's own levels at 45 k-points. Near the edges the fit misses a point that is left out of it by about 6 meV, on average.", "The bands have a gap of 0.11 eV, against an overlap of 0.21 eV in r²SCAN with spin–orbit coupling. A narrow gap or an overlap can change much with the method, and these results with it.", "Within 0.3 eV of their top, the valence bands have maxima at the zone-boundary point k = (0, 0, 0.5) (one valley), at a point near k = (0.08, 0.18, −0.17) (4 valleys, 0.15 eV lower), at the zone-boundary point k = (0.5, 0, 0) (one valley, 0.17 eV lower) and at a point near k = (0.03, 0, 0.23) (2 valleys, 0.28 eV lower). Here k is in the reciprocal axes of the conventional cell. Valleys with a barrier of under 15 meV between them count as one.", "If the real crystal has a gap, even HSE06 may leave it too narrow or closed, since the structure was relaxed without one, which can move the bonds that set it.", "The undoped crystal's own electrons and holes change the coefficient by 10 μV/K or more up to 10¹⁹ per cm³ at 300 K, up to 10²⁰ at 600 K and up to 10²⁰ at 900 K, and the second set's often at heavier doping and lower temperature too. Those values, of which some even have their sign reversed, hang on the gap, and on giving electrons and holes the same relaxation time.", "The highest power factor is sought among the dopings of 10¹⁷ to 10²¹ per cm³ that give the coefficient the carriers' own sign, and leave the Fermi level within 0.5 eV of the gap. At 900 K it is still rising at one of those limits. At 300 K its coefficient is under 100 μV/K in size, so the carriers' own conduction of heat would leave a poor thermoelectric."]}, "run_times": {"this_property": ["r²SCAN single point, 2 runs (6 atoms): 4 s (60 k-points) and 27 s (560 k-points) on 4 vCPUs.", "r²SCAN single point with band energies, 2 runs (6 atoms, 294 k-points): 8 s (bands at 384 k-points) and 17 s (bands at 1,289 k-points) on 16 vCPUs (AMD EPYC).", "r²SCAN single point with band energies (6 atoms, 294 k-points, bands at 25 k-points): 28 s on 4 vCPUs (Intel Xeon).", "r²SCAN+SOC single point with band energies, 8 runs (6 atoms, 320 k-points): from 15 s (bands at 50 k-points) to 30 s (bands at 130 k-points) on 16 vCPUs (AMD EPYC), summing to 3.0 min.", "Gaussian-process model of a hybrid's correction to the bands, 3 runs: 1 to 2 s each on 4 vCPUs (Intel Xeon), summing to 4 s.", "HSE06+SOC single point with band energies, 2 runs (6 atoms, 45 k-points, light settings): 58 s (bands at 18 k-points) and 65 s (bands at 12 k-points) on 16 vCPUs (AMD EPYC).", "BoltzTraP2, band interpolation and Boltzmann transport (6 atoms, 7 bands, 527 irreducible k-points): 6 s on 4 vCPUs (Intel Xeon).", "BoltzTraP2, band interpolation and search for valleys (6 atoms, 7 bands, 527 irreducible k-points): 4 s on 4 vCPUs (Intel Xeon).", "Together these used 92 vCPU-minutes."]}}